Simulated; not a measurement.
{"formula": "Ca3Mg7Ga4", "space_group": "C2/m", "property": "Bader charges", "method": {"name": "r²SCAN, with Bader's analysis of the density", "program": "our DFT code", "known_error": "In our tests on over 100 crystals, our DFT code's and VASP's mean charges of an element differed by 0.01 e in the median, and by about 0.3 e at most, in perchlorates, where our DFT code's match a calculation with all the electrons."}, "notes": ["Sites are numbered by element in the order of the structure's list, and are given only where an element's atoms differ by 0.05 e or more.", "A Bader charge is not an oxidation state: in a salt it's usually smaller, and in an alloy it also counts how the atoms share the space.", "Our own script averages the atoms' charges, and gives any maximum of the density on a bond between two like atoms of a non-metal or metalloid to those atoms.", "Electrons between the atoms, as in an electride, count as an atom's unless the density has a maximum there."], "values": {"mean_charges_e": {"Ca": 1.33, "Mg": 1.14, "Ga": -2.99}, "charges_of_unlike_sites_e": {"Ca1": 1.39, "Ca2": 1.31, "Mg1": 0.74, "Mg2": 1.19, "Mg3": 1.34, "Mg4": 1.08, "Ga1": -3.12, "Ga2": -2.86}, "mean_basin_volumes_Å3": {"Ca": 16.0, "Mg": 11.6, "Ga": 49.2}}, "structure": {"cell": {"a": 16.772, "b": 4.523, "c": 10.602, "beta": 125.8}, "sites": [["Ca", "2a", 0, 0, 0], ["Ca", "4i", 0.3044, 0, 0.2919], ["Mg", "2c", 0, 0, 0.5], ["Mg", "4i", 0.1659, 0, 0.4236], ["Mg", "4i", 0.3209, 0, 0.9847], ["Mg", "4i", 0.4898, 0, 0.7039], ["Ga", "4i", 0.1126, 0, 0.8271], ["Ga", "4i", 0.3361, 0, 0.7362]], "relaxed_in": "r²SCAN", "starting_structure": "a calculated one from the Alexandria database"}, "ground_state": {"method": "r²SCAN", "program": "our DFT code", "energy_above_hull_meV_per_atom": 2, "magnetic_order": "none"}, "run_times": {"this_property": ["Our DFT code, r²SCAN single point with Bader charges (14 atoms, 288 k-points): 20 s on 16 vCPUs (AMD EPYC)."]}}